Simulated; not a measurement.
{"formula": "Ba2ZnWO6", "space_group": "Fm-3m", "property": "orbital make-up of the electronic states", "method": {"name": "r²SCAN, with Löwdin's projections of the states", "program": "our DFT code", "known_error": "In our tests on 61 crystals, our DFT code and VASP agreed within 0.05 eV on a centre and 1 point on a share nine times in ten, but another choice of orbitals often changes a share by 10 to 60% of itself, and typically moves a centre by 0.1 eV, or by 0.3 for an early metal's d and 0.7 for a metal's p."}, "notes": ["Our DFT code projects the states on free atoms' orbitals, made orthogonal by Löwdin's method, and our own script averages over energy, so counts and shares are approximate.", "A shell's centre is the mean energy of the middle 80% of its filled states, over all its element's atoms, and its marks are the means around their 10% and 90% points. Its count includes its share of the bonds, so a formally empty shell has one too.", "What a shell has below the lowest energy that is counted, as in the 2s bands of N, O and F, is left out, so its count can be short.", "In our tests against measurement (in arXiv:1505.05245 and arXiv:2007.11150), r²SCAN put the d states of Zn and Cd 1.6 to 3.2 eV too high.", "Energies are from the valence-band top, and states are counted down to −12 eV, or −17 for Ba 5p and Zn 3d. A shell may have gaps between its marks, so its centre is a mean and needn't be a level. Weight in a distant band can pull a mark far out, and the centre too.", "The shares of the highest filled and the lowest empty state are means over any states that are degenerate with them. Those within 0.3 eV can differ, since a flatter band nearby can outweigh that state.", "The rest of the states lies in shells that aren't named, such as most elements' outer s, or in no orbital, as between the atoms. Most metals' empty p shells aren't projected on, so their neighbours' counts and shares take in part of that weight.", "The empty d shell of Ba is projected on for the shares, and not for the counts.", "The d shell of Ba is wide enough to take in part of the neighbours' states, so its weight in the filled states can be too high.", "These states are calculated without spin–orbit coupling, which would split Ba 5p and W 5d.", "The remaining notes are on the crystal's structure and ground state.", "In a wide-gap oxide of Ti, V, Nb, Ta, Mo or W, the gap in r²SCAN is typically 0 to 15% below the measured edge of absorption, by our tests."], "values": {"filled_shells": {"Ba 5p": {"electrons_per_atom": 5.9, "centre_eV": -10.26, "lower_mark_eV": -10.6, "upper_mark_eV": -8.8}, "Zn 3d": {"electrons_per_atom": 10.0, "centre_eV": -4.24, "lower_mark_eV": -5.2, "upper_mark_eV": -2.1}, "W 5d": {"electrons_per_atom": 3.1, "centre_eV": -3.94, "lower_mark_eV": -5.7, "upper_mark_eV": -2.9}, "O 2p": {"electrons_per_atom": 5.1, "centre_eV": -1.99, "lower_mark_eV": -4.8, "upper_mark_eV": -0.4}}, "shares_within_0.3_eV_of_the_valence_band_top_percent": {"O 2p": 92, "Zn 3d": 5, "Ba 5d": 1, "the rest": 2}, "shares_within_0.3_eV_of_the_conduction_band_bottom_percent": {"W 5d": 63, "O 2p": 22, "Ba 5d": 10, "the rest": 4}, "shares_of_the_highest_filled_state_percent": {"O 2p": 86, "Zn 3d": 11, "the rest": 2}, "shares_of_the_lowest_empty_state_percent": {"W 5d": 66, "O 2p": 16, "Ba 5d": 13, "Zn 3d": 1, "the rest": 4}}, "structure": {"cell": {"a": 8.126}, "sites": [["Ba", "8c", 0.25, 0.25, 0.25], ["Zn", "4a", 0, 0, 0], ["W", "4b", 0.5, 0.5, 0.5], ["O", "24e", 0.2627, 0, 0]], "relaxed_in": "r²SCAN", "starting_structure": "a calculated one from the Materials Project"}, "ground_state": {"method": "r²SCAN", "program": "our DFT code", "energy_above_hull_meV_per_atom": 0, "magnetic_order": "none"}, "notes_on_the_results": {"notes": ["The highest energy at which Ba 5p holds most of the states is −9.96 eV, and the next band begins 4.05 eV above that."]}, "run_times": {"this_property": ["Our DFT code, r²SCAN single point with density of states, 2 runs (10 atoms, 6×6×6 k-mesh, 12×12×12 k-mesh for the density of states): 3 to 5 s each on 16 vCPUs (AMD EPYC).", "Of these, the runs added for the analysis of the shells used 80 vCPU-seconds.", "Of these, the runs added for the analysis of the band edges used 48 vCPU-seconds."]}}